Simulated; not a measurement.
{"formula": "ThGeSe", "space_group": "I4/mmm", "property": "phonon-limited electrical resistivity", "method": {"name": "Harmonic phonons and their coupling to the electrons by linear response in PBEsol, with spin–orbit coupling, and then the Boltzmann equation, whose result our own script scales to the converged plasma energy", "program": "dft", "known_error": "In our tests on 16 heavy metals it gave 0.6 to 1.3 times the measured resistivities, and typically 0.85 times."}, "notes": ["The mesh of phonons stands for a supercell 12 Å wide. The electrons' smearing of 0.4 eV, with which the phonons were calculated, can hide a weak charge-density wave. For the sums over the Fermi surface, the phonons and their coupling were interpolated onto a much denser mesh.", "The resistivity that is given without an axis is the inverse of the conductivity's mean over directions, the mean free path is a mean too, and the plasma energy a root mean square.", "In our tests on 19 superconductors, which were without spin–orbit coupling, λ in PBEsol missed the value inferred from experiment by a factor of 1.4 on average.", "It's in PBEsol since we don't run r²SCAN's linear response with spin–orbit coupling."], "caution": "Some of these results are doubtful; see the notes after them.", "values": {"resistivity_300K_microohm_cm": 35, "resistivity_by_axis_300K_microohm_cm": {"a": 26, "c": 120}, "resistivity_rise_300K_percent_per_K": 0.34, "resistivity_77K_microohm_cm": 7.2, "resistivity_of_8nm_wire_along_best_of_three_axes_300K_microohm_cm": 53, "current_weighted_mean_free_path_300K_nm": 12, "drude_lifetime_300K_fs": 8.6, "electronic_thermal_conductivity_by_wiedemann_franz_300K_W_per_m_K": 21, "plasma_energy_eV": 4.0, "plasma_energy_by_axis_eV": {"a": 4.9, "c": 1.3}, "root_mean_square_fermi_speed_1e6_m_per_s": 0.78, "states_of_both_spins_at_fermi_level_per_eV_per_atom": 0.24, "electron_phonon_coupling_lambda": 0.47, "transport_electron_phonon_coupling": 0.64, "phonon_energy_below_which_half_of_the_transport_coupling_lies_meV": 8.7, "phonon_energy_below_which_half_of_the_resistivity_at_77K_lies_meV": 7.9}, "structure": {"cell": {"a": 4.064, "c": 17.623}, "sites": [["Th", "4e", 0, 0, 0.1323], ["Ge", "4c", 0, 0.5, 0], ["Se", "4e", 0, 0, 0.3117]], "relaxed_in": "r²SCAN", "starting_structure": "a calculated one from the Materials Project"}, "ground_state": {"method": "r²SCAN", "program": "dft", "energy_above_hull_meV_per_atom": 0, "magnetic_order": "none"}, "notes_on_the_results": {"notes": ["A separate calculation in r²SCAN, without spin–orbit coupling, found an imaginary harmonic phonon, of 8.8i meV. So the crystal may distort, or its softest phonons may depend much on the method or the meshes, and these values may be well off.", "The values aren't for the structure given, but for the one to which it relaxes again in PBEsol without spin–orbit coupling, where its volume is 3.8% smaller.", "The density of states is averaged over much less than 0.1 eV, and a mean over that range differs from it.", "In μΩ cm, the resistivity is 1207 times the transport coupling, λ_tr, over the square of the plasma energy in eV, times 0.98 for how fully 300 K excites the phonons, and times 0.75 for the rest: the current favours the states that scatter least, and the bands change within kT of the Fermi level. The rise with temperature and the value at 77 K are by Ziman's formula, which at 77 K lay 10 to 80% above the full Boltzmann equation in our tests.", "The wire is a square one along a, the best of three directions at right angles, whose walls scatter every electron diffusely. Wires in other directions may differ: in our two tests on cubic metals, they gave up to 7% more in NiAl, and about twice as much in ReO₃.", "The mean free path isn't scaled to the converged plasma energy, and its convergence with the mesh for the Fermi surface wasn't checked. With an eighth of the points on the mesh for the Fermi surface, the resistivity comes out 2% lower, and changes by up to 3% along single directions, and the wire's differs by 2%. The full mesh's density of states is within 3% of the converged one. The phonons' own mesh wasn't refined. The phonons were calculated directly at none of the wavevectors that would double the primitive cell, so an instability there could be missed."]}, "run_times": {"this_property": ["PBEsol single point, 2 runs (6 atoms): 6 s (64 k-points) and 14 s (576 k-points) on 4 vCPUs (Intel Xeon).", "PBEsol relaxation (6 atoms, 243 k-points, 4 steps): 16 s on 4 vCPUs (Intel Xeon).", "PBEsol+SOC DFPT electron–phonon coupling with its ground state, Boltzmann resistivity and Eliashberg equations (6 atoms, 243 k-points, 9-point q-mesh, 4,608-point fine k- and q-mesh): 68 min on 60 vCPUs (Intel Xeon).", "Together these used 68 vCPU-hours."]}}